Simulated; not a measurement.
{"series": "β-Hydride elimination from X in TeX2, in the gas", "what_changes": "the ligand X", "about": "These values are gathered from the members' own records, and the series may have further members that aren't given here. A pair of members is compared in the methods that have both. The methods disagree on it if two put it in opposite orders, each by more than any stated margin, and it's otherwise too close to tell if one is within that margin. Signs are counted likewise. A percentage is null where the mean size is within the margin. Agreement between methods doesn't show that they're right.", "quantities": [{"quantity": "the reaction's enthalpy at 298 K, in kJ/mol", "methods_and_checks": ["Single points, in Gaussian bases, on PBE0-D3(BJ) structures, with shared vibrational and spin–orbit terms. CCSD(T) is in a triple-zeta basis, with MP2's correction to quadruple zeta. A member may never have been made. The check that follows covers only the members that are marked as within it. On 16 measured enthalpies of reductive elimination (of H2, CH4, SiH4 or a halogen, mostly from groups 13 and 14), ωB97M-V is off by a mean of 11 kJ/mol (3.7%), and passes the marks that were set beforehand."], "members": [{"member": "TeEt2 (X = Et)", "note": "In ωB97M-V, the saddle is a mixture of spins (⟨S²⟩ is 0.11, against 0.00 for a pure singlet), and its energy isn't corrected for that. Its own record has more doubts.", "ωB97M-V": 97.4, "PBE0-D3(BJ)": 111.6, "r²SCAN-D4": 102.9, "ωB97M(2)": 100.8, "CCSD(T)": 97.1}, {"member": "Te(nPr)2 (X = nPr, propyl)", "ωB97M-V": 86.3, "PBE0-D3(BJ)": 97.3, "r²SCAN-D4": 88.7, "ωB97M(2)": 90.9, "CCSD(T)": 88.3}, {"member": "Te(iPr)2 (X = iPr, isopropyl)", "ωB97M-V": 88.6, "PBE0-D3(BJ)": 99.8, "r²SCAN-D4": 91.4, "ωB97M(2)": 93.6, "CCSD(T)": 91.6}, {"member": "Te(iBu)2 (X = iBu, isobutyl)", "ωB97M-V": 78.3, "PBE0-D3(BJ)": 87.6, "r²SCAN-D4": 77.6, "ωB97M(2)": 82.7, "CCSD(T)": 81.4}, {"member": "Te(tBu)2 (X = tBu, tert-butyl)", "ωB97M-V": 71.8, "PBE0-D3(BJ)": 80.1, "r²SCAN-D4": 71.5, "ωB97M(2)": 77.5, "CCSD(T)": 77.1}, {"member": "Te(vinyl)2 (X = vinyl, vinyl)", "ωB97M-V": 146.6, "PBE0-D3(BJ)": 169.5, "r²SCAN-D4": 161.7, "ωB97M(2)": 145.1, "CCSD(T)": 143.8}, {"member": "Te(NHMe)2 (X = NHMe, methylamido)", "ωB97M-V": 80.9, "PBE0-D3(BJ)": 94.1, "r²SCAN-D4": 88.4, "ωB97M(2)": 84.1, "CCSD(T)": 76.2}, {"member": "Te(NMe2)2 (X = NMe2, dimethylamido)", "ωB97M-V": 68.5, "PBE0-D3(BJ)": 79.9, "r²SCAN-D4": 72.9, "ωB97M(2)": 73.1, "CCSD(T)": 66.6}, {"member": "Te(NEtMe)2 (X = NEtMe, ethylmethylamido)", "note": "ωB97M-V's barrier is 25 kJ/mol above CCSD(T)'s 204 (both electronic), so the main value is unsure.", "ωB97M-V": 48.0, "PBE0-D3(BJ)": 57.6, "r²SCAN-D4": 49.4, "ωB97M(2)": 52.7, "CCSD(T)": 48.7}, {"member": "Te(NEt2)2 (X = NEt2, diethylamido)", "ωB97M-V": 46.5, "PBE0-D3(BJ)": 54.1, "r²SCAN-D4": 46.9, "ωB97M(2)": 51.0, "CCSD(T)": 48.5}, {"member": "Te(NiPr2)2 (X = NiPr2, diisopropylamido)", "note": "ωB97M-V's barrier is 33 kJ/mol above CCSD(T)'s 191 (both electronic), so the main value is unsure. Its own record has more doubts.", "ωB97M-V": 43.5, "PBE0-D3(BJ)": 47.7, "r²SCAN-D4": 39.7, "ωB97M(2)": 47.1, "CCSD(T)": 43.8}, {"member": "Te(OMe)2 (X = OMe, methoxo)", "ωB97M-V": 68.5, "PBE0-D3(BJ)": 75.2, "r²SCAN-D4": 77.3, "ωB97M(2)": 71.0, "CCSD(T)": 64.7}, {"member": "Te(OEt)2 (X = OEt, ethoxo)", "ωB97M-V": 46.9, "PBE0-D3(BJ)": 51.4, "r²SCAN-D4": 51.1, "ωB97M(2)": 50.3, "CCSD(T)": 47.0}, {"member": "Te(OiPr)2 (X = OiPr, isopropoxo)", "ωB97M-V": 35.6, "PBE0-D3(BJ)": 37.4, "r²SCAN-D4": 37.6, "ωB97M(2)": 41.3, "CCSD(T)": 38.7}], "agreement": {"margin": 4.0, "all methods": {"on_each_member's_sign": {"agree": 14, "disagree": 0}, "on_each_pair's_order": {"agree": 76, "disagree": 3, "too_close_to_tell": 12}}, "PBE0-D3(BJ) against ωB97M-V": {"on_each_member's_sign": {"agree": 14, "disagree": 0}, "on_each_pair's_order": {"agree": 80, "disagree": 0, "too_close_to_tell": 11}, "mean_difference": 9.71, "mean_absolute_difference_as_percent_of_the_mean_size": 13.5, "mean_absolute_difference_in_changes_between_members_as_percent_of_their_mean_size": 18.1}, "r²SCAN-D4 against ωB97M-V": {"on_each_member's_sign": {"agree": 14, "disagree": 0}, "on_each_pair's_order": {"agree": 77, "disagree": 0, "too_close_to_tell": 14}, "mean_difference": 3.55, "mean_absolute_difference_as_percent_of_the_mean_size": 5.9, "mean_absolute_difference_in_changes_between_members_as_percent_of_their_mean_size": 16.6}, "ωB97M(2) against ωB97M-V": {"on_each_member's_sign": {"agree": 14, "disagree": 0}, "on_each_pair's_order": {"agree": 81, "disagree": 0, "too_close_to_tell": 10}, "mean_difference": 3.84, "mean_absolute_difference_as_percent_of_the_mean_size": 5.6, "mean_absolute_difference_in_changes_between_members_as_percent_of_their_mean_size": 5.7}, "CCSD(T) against ωB97M-V": {"on_each_member's_sign": {"agree": 14, "disagree": 0}, "on_each_pair's_order": {"agree": 80, "disagree": 0, "too_close_to_tell": 11}, "mean_difference": 0.436, "mean_absolute_difference_as_percent_of_the_mean_size": 3.3, "mean_absolute_difference_in_changes_between_members_as_percent_of_their_mean_size": 10.8}}}, {"quantity": "the saddle point's enthalpy over the separate reactants at 298 K, in kJ/mol", "methods_and_checks": ["Single points, in Gaussian bases, on PBE0-D3(BJ) structures, with shared vibrational and spin–orbit terms. CCSD(T) is in a triple-zeta basis, with MP2's correction to quadruple zeta. A member may never have been made. The check that follows covers only the members that are marked as within it. A check on 9 measured activation energies (of β-hydride elimination from alkyls of B, Al and Ga, and of the decay of SiH4, Si2H6 and GeH4) missed its marks, as only 5 gave a saddle in PBE0. With ωB97M-V added for such saddles, 9 of the same cases give one, and ωB97M-V is off by a mean of 10 kJ/mol (6.3%), and most on Si2H6, whose saddle lies under its products. Its changes between like molecules are 83% off, and too few are clear for a verdict."], "members": [{"member": "TeEt2 (X = Et)", "note": "In ωB97M-V, the saddle is a mixture of spins (⟨S²⟩ is 0.11, against 0.00 for a pure singlet), and its energy isn't corrected for that. The DFT code warned of the saddle in r²SCAN-D4 (changed spin), so that method's value is less sure.", "ωB97M-V": 255.0, "PBE0-D3(BJ)": 231.9, "r²SCAN-D4": 213.7, "ωB97M(2)": 255.2, "CCSD(T)": 232.9}, {"member": "Te(NHMe)2 (X = NHMe, methylamido)", "ωB97M-V": 211.7, "PBE0-D3(BJ)": 186.9, "r²SCAN-D4": 166.8, "ωB97M(2)": 205.9, "CCSD(T)": 193.4}, {"member": "Te(NMe2)2 (X = NMe2, dimethylamido)", "ωB97M-V": 209.0, "PBE0-D3(BJ)": 179.6, "r²SCAN-D4": 155.1, "ωB97M(2)": 200.4, "CCSD(T)": 186.4}, {"member": "Te(NEtMe)2 (X = NEtMe, ethylmethylamido)", "note": "ωB97M-V's barrier is 25 kJ/mol above CCSD(T)'s 204 (both electronic), so the main value is unsure.", "ωB97M-V": 209.5, "PBE0-D3(BJ)": 179.4, "r²SCAN-D4": 153.0, "ωB97M(2)": 198.3, "CCSD(T)": 184.1}, {"member": "Te(NiPr2)2 (X = NiPr2, diisopropylamido)", "note": "ωB97M-V's barrier is 33 kJ/mol above CCSD(T)'s 191 (both electronic), so the main value is unsure. The DFT code warned of the saddle in r²SCAN-D4 (changed spin), so that method's value is less sure.", "ωB97M-V": 204.3, "PBE0-D3(BJ)": 171.3, "r²SCAN-D4": 143.2, "ωB97M(2)": 187.9, "CCSD(T)": 171.3}, {"member": "Te(OMe)2 (X = OMe, methoxo)", "ωB97M-V": 194.2, "PBE0-D3(BJ)": 170.2, "r²SCAN-D4": 157.8, "ωB97M(2)": 191.0, "CCSD(T)": 185.5}, {"member": "Te(OEt)2 (X = OEt, ethoxo)", "ωB97M-V": 187.9, "PBE0-D3(BJ)": 171.7, "r²SCAN-D4": 165.1, "ωB97M(2)": 188.6, "CCSD(T)": 187.4}, {"member": "Te(OiPr)2 (X = OiPr, isopropoxo)", "ωB97M-V": 182.8, "PBE0-D3(BJ)": 167.0, "r²SCAN-D4": 160.9, "ωB97M(2)": 183.4, "CCSD(T)": 182.4}], "agreement": {"margin": 4.0, "all methods": {"on_each_member's_sign": {"agree": 8, "disagree": 0}, "on_each_pair's_order": {"agree": 13, "disagree": 9, "too_close_to_tell": 6}}, "PBE0-D3(BJ) against ωB97M-V": {"on_each_member's_sign": {"agree": 8, "disagree": 0}, "on_each_pair's_order": {"agree": 21, "disagree": 0, "too_close_to_tell": 7}, "mean_difference": -24.6, "mean_absolute_difference_as_percent_of_the_mean_size": 11.9, "mean_absolute_difference_in_changes_between_members_as_percent_of_their_mean_size": 31.1}, "r²SCAN-D4 against ωB97M-V": {"on_each_member's_sign": {"agree": 8, "disagree": 0}, "on_each_pair's_order": {"agree": 13, "disagree": 9, "too_close_to_tell": 6}, "mean_difference": -42.4, "mean_absolute_difference_as_percent_of_the_mean_size": 20.5, "mean_absolute_difference_in_changes_between_members_as_percent_of_their_mean_size": 73.9}, "ωB97M(2) against ωB97M-V": {"on_each_member's_sign": {"agree": 8, "disagree": 0}, "on_each_pair's_order": {"agree": 22, "disagree": 0, "too_close_to_tell": 6}, "mean_difference": -5.46, "mean_absolute_difference_as_percent_of_the_mean_size": 2.8, "mean_absolute_difference_in_changes_between_members_as_percent_of_their_mean_size": 30.8}, "CCSD(T) against ωB97M-V": {"on_each_member's_sign": {"agree": 8, "disagree": 0}, "on_each_pair's_order": {"agree": 14, "disagree": 3, "too_close_to_tell": 11}, "mean_difference": -16.4, "mean_absolute_difference_as_percent_of_the_mean_size": 7.9, "mean_absolute_difference_in_changes_between_members_as_percent_of_their_mean_size": 59.0}}}]}